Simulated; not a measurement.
{"formula": "FeGa2S4", "space_group": "I-4", "property": "magnetic ground state among collinear orders", "method": {"name": "r²SCAN", "program": "dft", "known_error": "On insulators without a U in our tests, it told rightly whether a magnet has a net moment or is an antiferromagnet in 124 of 135, missed measured ordered moments by 0.4 μB on average, and gave an order to 9 of 22 that really have none. Its competing phases and elements may have used any of our builds. Put on one zero, their energies agreed within 0.13 meV per atom in nine of ten, but about one magnetic run in fifty ended in another state."}, "notes": ["The moments are spins alone, and a site's is that within a sphere whose radius is about 0.4 of its atom's shortest bond."], "caution": "Some of these results are doubtful; see the notes after them.", "structure": {"cell": {"a": 5.389, "c": 10.209}, "sites": [["Fe", "2a", 0, 0, 0], ["Ga", "2b", 0, 0, 0.5], ["Ga", "2c", 0, 0.5, 0.25], ["S", "8g", 0.252, 0.2553, 0.8716]], "relaxed_in": "r²SCAN", "starting_structure": "a calculated one from the Alexandria database"}, "values": {"magnetic_order": "antiferromagnetic", "kind_of_order_is_decided_in_this_method": true, "net_moment_μB_per_formula_unit": 0.0, "site_moments_μB": {"Fe": [3.3, -3.3], "S": [0.05, -0.05]}, "list_of_orders": [{"order": "the ground state's order (spins opposed in all of the Fe–Fe pairs at 5.39 Å and half at 6.37 Å)", "energy_meV_per_magnetic_atom": -3.0}, {"order": "spins opposed in half of the Fe–Fe pairs at 5.39 Å and half at 6.37 Å", "energy_meV_per_magnetic_atom": -2.7}, {"order": "parallel spins", "energy_meV_per_magnetic_atom": 0}, {"order": "spins opposed in none of the Fe–Fe pairs at 5.39 Å and all at 6.37 Å", "energy_meV_per_magnetic_atom": 0.8}]}, "ground_state": {"method": "r²SCAN", "program": "dft", "energy_above_hull_meV_per_atom": 9}, "notes_on_the_results": {"notes": ["By their coarse meshes of k-points, the list's energies can be several meV off.", "The crystal lies 9 meV per atom above another structure of this formula, one from our own calculations in space group P-42m.", "Spins are opposed in all of the Fe–Fe pairs at 5.39 Å and in half at 6.37 Å. The spins form alternating (110) layers, 3.8 Å apart.", "This is the lowest state found from five collinear starts. The list's distances and energies, per Fe, are from rougher runs with fewer k-points, on the structure relaxed from parallel spins. With the full k-points, and relaxed only where that promised a gain, this state lies 3.0 meV per Fe below parallel spins. Relaxing this order promised next to no gain, so its structure is the one to which the parallel start relaxed. The list leaves out the state without moments, which lies at +2570.", "Without a U, the gap in r²SCAN of a compound with moments on an open d shell can be several times too narrow."]}}